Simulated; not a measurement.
{"conductor": "TaSi2 (C40)", "space_group": "P6_222 (180)", "shape": "a free-standing wire along [0001]", "atoms_in_the_bare_cut's_repeat": "Ta12Si24", "nominal_diameter_nm_at_r²SCAN's_lattice": 1.0, "series": ["The wires of TaSi2 (C40) along [0001]"], "about": "The ballistic conductance counts the channels that are open along the current, with the atoms at rest. It's the most that this perfect periodic structure could pass, with ideal contacts, and isn't a resistivity: a real line conducts far less once it's longer than a mean free path, and roughness can scatter its surface's states most.", "method": "Plane-wave PAW DFT in VASP, in r²SCAN, PBEsol, RPBE and PBEsol+SOC, at 450 eV, with the datasets Si and Ta_pv, about 11 Å of vacuum and no dipole correction. The structure is r²SCAN's, and in PBEsol and RPBE it's scaled evenly to that method's own bulk volume, without being relaxed again. PBEsol+SOC adds spin–orbit coupling to PBEsol's converged potential, without further self-consistency. The self-consistent run, which gives the work function, has a Gaussian smearing of 0.06 eV, and k-points that span 60 Å or more. In its fixed potential we took the bands and their slopes at 30 k-points in r²SCAN, on a mesh that is 3 times as fine near the Fermi level. Our own script then continued each level linearly across its cell of that mesh, found the chemical potential at 300 K, and averaged the number of open channels over the electrons' energies. The bulk's values are calculated likewise, along the same direction. The nominal diameter and cross-section are those of a cylinder that holds the conductor's atoms at the bulk's mean volume for an atom. The excess energy is at 0 K, over as much of the bulk crystal as its atoms make. 1 fΩ m² is 10⁻¹⁵ Ω m², and one quantum is 77.5 µS.", "structure_found_by": "Of the round cuts of about this diameter through the crystal, we took the one that breaks the fewest bonds for its girth and keeps near the formula, by a count of bonds and not by DFT. It keeps r²SCAN's bulk lattice along its axis, in the shortest repeat. PBEsol relaxed all its atoms, both as cut and from a shaken start with no symmetry. The shaken one ended no lower, to within 10 meV, so r²SCAN then relaxed the other. Longer repeats and other packings weren't searched, so it needn't be the lowest form, and a real wire might reconstruct or break up. r²SCAN's relaxation has 0.1 eV of smearing, and k-points that span 80 Å or more. With those it also tried a start with parallel moments and one with mixed signs. No moment of 0.1 μB stayed that lowers the cell by 3 meV, so the final runs start with no spin.", "tests": "Our sums gave free electrons' exact conductance within 1% in one, two and three dimensions, but they can miscount at a node or a small gap, usually upwards, unless the mesh there is very fine. Several metals' bulk conductances are within about 1% of those that a second code, our DFT code, gave by another method, and CoSi's and CuAl2's within 3%. A finer mesh moved most tested bulks' by at most about 1%. In six wires, of Cu, Ru, Mo, NiAl, CoSi and NbAs, a cutoff of 600 eV, 5 Å more vacuum or denser k-points in the self-consistent run moved r²SCAN's conductance by at most 1.3%, its excess energy by 0.2% and its work function by 0.09 eV (2%). Two other settings matter more. ", "lab_check": "The conductance hasn't been checked against measurements. The work functions missed our check, on 24 clean faces of ten elements, in films of 1.5 nm or more, against Derry, Kern and Worth's recommended values (as arXiv:1902.07811 quotes them). On average r²SCAN's were 0.28 eV (5.9%) off, PBEsol's 0.20 eV (4.2%) and RPBE's 0.41 eV (8.7%), mostly too low, where our mark was 5%. Their changes between faces were 38 to 43% off, against a mark of 35%, though about 89% had the right sign.", "doubts": ["Some of these results are doubtful; see the notes after them."], "results": {"r²SCAN": {"ballistic_conductance_along": {"[0001]": {"in_quanta_of_2e2_over_h": 1.89, "per_area_of_the_cross_section_per_fOhm_m2": 0.185, "the_bulk's_per_fOhm_m2": 0.333, "over_the_bulk's": 0.553, "quanta_with_the_chemical_potential_shifted_by_eV": {"-0.2": 2.09, "-0.1": 2.57, "+0.1": 2.0, "+0.2": 2.73}, "conductivity_over_the_bulk's_if_all_states_had_one_lifetime": 0.194}}, "density_of_states_at_the_chemical_potential_per_eV_and_atom_of_the_conductor": 0.229, "the_bulk's_density_of_states": 0.301, "work_function_eV": 4.53, "excess_energy_eV_per_atom": 0.786, "excess_energy_per_nominal_surface_J_m2": 2.19}, "PBEsol": {"lengths_scaled_by": 0.9975, "ballistic_conductance_along": {"[0001]": {"in_quanta_of_2e2_over_h": 1.79, "per_area_of_the_cross_section_per_fOhm_m2": 0.176, "the_bulk's_per_fOhm_m2": 0.344, "over_the_bulk's": 0.512, "quanta_with_the_chemical_potential_shifted_by_eV": {"-0.2": 2.39, "-0.1": 2.2, "+0.1": 2.14, "+0.2": 3.01}, "conductivity_over_the_bulk's_if_all_states_had_one_lifetime": 0.151}}, "density_of_states_at_the_chemical_potential_per_eV_and_atom_of_the_conductor": 0.285, "the_bulk's_density_of_states": 0.326, "work_function_eV": 4.53, "excess_energy_eV_per_atom": 0.871, "excess_energy_per_nominal_surface_J_m2": 2.44}, "RPBE": {"lengths_scaled_by": 1.0097, "ballistic_conductance_along": {"[0001]": {"in_quanta_of_2e2_over_h": 1.82, "per_area_of_the_cross_section_per_fOhm_m2": 0.175, "the_bulk's_per_fOhm_m2": 0.333, "over_the_bulk's": 0.525, "quanta_with_the_chemical_potential_shifted_by_eV": {"-0.2": 2.35, "-0.1": 2.24, "+0.1": 2.09, "+0.2": 2.92}, "conductivity_over_the_bulk's_if_all_states_had_one_lifetime": 0.165}}, "density_of_states_at_the_chemical_potential_per_eV_and_atom_of_the_conductor": 0.272, "the_bulk's_density_of_states": 0.338, "work_function_eV": 4.38, "excess_energy_eV_per_atom": 0.703, "excess_energy_per_nominal_surface_J_m2": 1.92}, "PBEsol+SOC": {"lengths_scaled_by": 0.9975, "ballistic_conductance_along": {"[0001]": {"in_quanta_of_2e2_over_h": 1.91, "per_area_of_the_cross_section_per_fOhm_m2": 0.187, "the_bulk's_per_fOhm_m2": 0.337, "over_the_bulk's": 0.556, "quanta_with_the_chemical_potential_shifted_by_eV": {"-0.2": 2.27, "-0.1": 2.32, "+0.1": 2.27, "+0.2": 3.02}, "conductivity_over_the_bulk's_if_all_states_had_one_lifetime": 0.167}}, "density_of_states_at_the_chemical_potential_per_eV_and_atom_of_the_conductor": 0.299, "the_bulk's_density_of_states": 0.339}}, "agreement_on_the_conductance_per_area": {"[0001]": {"range_across_methods_as_percent_of_their_mean": 7, "it_is": "below the bulk's in every method"}}, "inside_the_wire": {"about": "In r²SCAN. The shares of the conductance along [0001] weigh each state by its projections on the atoms' spheres, which favour d orbitals.", "a_bond_joins_atoms_of_the_ideal_cut_within_A": 3.13, "percent_of_the_bulk's_bonds_lost": 27, "mean_change_in_a_bond's_length_percent": 2.7, "widest_distance_across_between_nuclei_A": 9.3, "percent_of_atoms_that_lost_a_bond": 75, "percent_of_the_conductance_on_those": 82}, "structure_in_r²SCAN": {"repeat_A": [[6.5561, 0.0, 0.0]], "currents'_directions": {"[0001]": [1.0, 0.0, 0.0]}, "atoms_A": [["Si", 1.084, 4.204, 9.243], ["Si", 5.472, 5.419, 9.944], ["Si", 3.245, 4.265, 7.946], ["Si", 3.311, 6.511, 9.243], ["Si", 5.447, 5.337, 7.413], ["Si", 1.109, 6.437, 8.048], ["Ta", 3.278, 4.207, 10.641], ["Ta", 1.146, 6.542, 10.673], ["Ta", 5.41, 3.011, 8.635], ["Ta", 5.484, 7.765, 8.492], ["Ta", 1.072, 4.288, 6.484], ["Ta", 3.278, 6.544, 6.592], ["Si", 5.532, 2.934, 11.402], ["Si", 1.024, 4.183, 12.123], ["Si", 3.153, 1.737, 9.13], ["Si", 3.403, 6.749, 12.024], ["Si", 1.124, 1.842, 7.605], ["Si", 5.432, 8.018, 11.171], ["Ta", 1.038, 1.881, 10.465], ["Ta", 5.519, 5.522, 12.567], ["Si", 5.455, 3.196, 5.76], ["Si", 1.101, 8.939, 9.076], ["Si", 3.206, 9.097, 7.49], ["Si", 3.35, 4.49, 4.83], ["Si", 5.079, 8.377, 5.919], ["Si", 1.477, 6.211, 4.668], ["Ta", 3.34, 8.938, 10.144], ["Ta", 3.216, 2.271, 6.295], ["Ta", 1.052, 8.213, 6.256], ["Ta", 5.504, 6.001, 4.979], ["Si", 4.154, 3.52, 13.222], ["Si", 2.402, 2.314, 12.526], ["Si", 0.137, 7.73, 13.068], ["Si", 6.419, 0.343, 8.802], ["Si", 4.546, 0.598, 7.572], ["Si", 2.01, 8.669, 12.231]]}, "notes_on_the_results": {"doubts": ["An atom moved by 1.4 Å from the ideal cut, so this has partly rebuilt itself, and may no longer have the named faces or the crystal's packing."]}, "run_times": ["r²SCAN relaxation of a bulk crystal, in VASP, 2 runs (9 atoms): 101 to 241 s each on 16 vCPUs (AMD EPYC).", "r²SCAN bands of a bulk crystal, in VASP (9 atoms): 383 s on 32 vCPUs (Intel Xeon).", "PBEsol relaxation of a bulk crystal, in VASP, 2 runs (9 atoms): 39 to 92 s each on 16 vCPUs (AMD EPYC).", "PBEsol bands of a bulk crystal, in VASP (9 atoms): 187 s on 32 vCPUs (AMD EPYC).", "RPBE relaxation of a bulk crystal, in VASP, 2 runs (9 atoms): 45 to 143 s each on 16 vCPUs (AMD EPYC, Intel Xeon).", "RPBE bands of a bulk crystal, in VASP (9 atoms): 181 s on 32 vCPUs (AMD EPYC).", "PBEsol bands with spin–orbit coupling of a bulk crystal, in VASP (9 atoms): 596 s on 32 vCPUs (AMD EPYC).", "PBEsol relaxation of a wire, in VASP, which ended unfinished, 5 runs (36 atoms): 1,818 to 2,744 s each on 32 vCPUs (AMD EPYC, Intel Xeon).", "PBEsol relaxation of a wire, in VASP, 2 runs (36 atoms): 631 to 1,793 s each on 32 vCPUs (AMD EPYC).", "r²SCAN relaxation of a wire, in VASP (36 atoms): 3,747 s on 32 vCPUs (Intel Xeon).", "r²SCAN single point of a wire, in VASP, 2 runs (36 atoms): 1,356 to 1,740 s each on 32 vCPUs (AMD EPYC, Intel Xeon).", "r²SCAN bands of a wire, in VASP (36 atoms): 2,139 s on 32 vCPUs (AMD EPYC).", "r²SCAN single point of a bulk crystal, in VASP (9 atoms): 120 s on 16 vCPUs (AMD EPYC).", "PBEsol bands of a wire, in VASP (36 atoms): 1,132 s on 32 vCPUs (Intel Xeon).", "PBEsol single point of a bulk crystal, in VASP (9 atoms): 40 s on 16 vCPUs (AMD EPYC).", "RPBE bands of a wire, in VASP (36 atoms): 2,005 s on 32 vCPUs (AMD EPYC).", "RPBE single point of a bulk crystal, in VASP (9 atoms): 50 s on 16 vCPUs (AMD EPYC).", "PBEsol bands with spin–orbit coupling of a wire, in VASP (36 atoms): 5,632 s on 32 vCPUs (Intel Xeon)."]}